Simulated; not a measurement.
{"formula": "Tl4AgZn3F12", "space_group": "Im-3m", "property": "band gap", "method": {"name": "HSE06, without phonons or spin–orbit coupling, but for the values that name the coupling", "program": "dft", "known_error": "We have no test on such magnets, and in our tests on 44 magnetic insulators of 3d metals HSE06 missed the measured gap by 0.7 eV on average."}, "notes": ["That is with the moments along c, and is only an estimate, since a magnet's band edges may be other states in the two methods.", "The remaining notes are on the crystal's structure and ground state.", "r²SCAN can choose the wrong magnetic order, or give one to a crystal that really has none."], "caution": "The crystal's structure or ground state is in some doubt; see the notes after the results.", "values": {"band_gap_eV": 1.44, "gap_type": null, "least_direct_gap_eV": null, "band_gap_with_spin_orbit_eV": 1.44, "sizes_of_the_largest_moments_within_atomic_spheres_μB": {"Ag": 0.62, "F": 0.1}}, "structure": {"cell": {"a": 8.377}, "sites": [["Tl", "8c", 0.25, 0.25, 0.25], ["Ag", "2a", 0, 0, 0], ["Zn", "6b", 0, 0.5, 0.5], ["F", "12d", 0.25, 0, 0.5], ["F", "12e", 0.2644, 0, 0]], "relaxed_in": "r²SCAN", "starting_structure": "a calculated one from the Alexandria database"}, "ground_state": {"method": "r²SCAN", "program": "dft", "energy_above_hull_meV_per_atom": 32, "band_gap_eV": 0.31, "band_gap_with_spin_orbit_eV": 0.31, "magnetic_order": "antiferromagnetic"}, "notes_on_the_results": {"notes": ["Whether the gap is direct is left open, since the calculated cell, of 40 atoms, is nearly 8 copies of a smaller one, whose bands it folds together.", "Spin–orbit coupling doesn't change the gap in r²SCAN on this structure, and so is taken not to change HSE06's.", "The coupling changes the ground state's gap by at most a third, and on average narrows its direct gaps by under a third of the least one, so the bands are taken not to be inverted by it.", "The remaining notes are on the crystal's structure and ground state.", "A distortion to a lower symmetry strains the crystal by up to 1.8% and shifts atoms by up to 0.09 Å, which is averaged out in the structure that is given.", "The ground state's band edges weren't searched for again with spin–orbit coupling, so its gap with that may be too wide."]}, "run_times": {"this_property": ["HSE06 single point with band energies (40 atoms, 16 k-points, bands at 3 k-points, spin-polarised): 52 s on 32 vCPUs (Intel Xeon)."]}}